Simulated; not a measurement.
{"formula": "CaZnOS", "space_group": "P6_3mc", "property": "relaxed structure and ground state", "method": {"name": "vdW-DF3-opt2", "program": "VASP 6.6.1", "in_general": "The crystal is relaxed with density functional theory in VASP, a plane-wave PAW code, using vdW-DF3-opt2, a nonlocal van der Waals functional, with spin. DFT starts from a learned potential's guess (PET-MAD or PET-OMat) where that lies near the starting structure, and from the starting structure too where the guess goes far. A few collinear magnetic orders are tried wherever a moment survives, and the relaxation keeps the starting symmetry unless such an order lowers it. All this is at 0 K, for perfectly ordered crystals, without zero-point energy, spin–orbit coupling or a Hubbard U. VASP gives the energies, forces and stresses, and our own optimiser moves the atoms and the cell, with the stress corrected for the finite cutoff."}, "values": {"volume_Å3_per_atom": 17.16, "density_g_per_cm3": 3.71, "formation_energy_eV_per_atom": -2.017, "band_gap_eV": 2.73, "least_direct_gap_eV": 2.73, "magnetic_order": "none"}, "structure": {"cell": {"a": 3.741, "c": 11.326}, "sites": [["Ca", "2b", "1/3", "2/3", 0], ["Zn", "2a", 0, 0, 0.2298], ["O", "2a", 0, 0, 0.0614], ["S", "2b", "1/3", "2/3", 0.3136]], "relaxed_in": "vdW-DF3-opt2", "starting_structure": "a calculated one from the Materials Project", "before_relaxation": {"space_group": "P6_3mc", "cell": {"a": 3.779, "c": 11.515}, "sites": [["Ca", "2b", "1/3", "2/3", 0], ["Zn", "2a", 0, 0, 0.2287], ["O", "2a", 0, 0, 0.0609], ["S", "2b", "1/3", "2/3", 0.3107]]}}, "notes_on_the_results": {"notes": ["Relaxed CaZnOS: space group P6_3mc, 8 atoms in the primitive cell, 17.16 Å³ per atom, 3.71 g/cm³", "Neighbours: Ca has 3 O at 2.27 Å and 3 S at 3.02 Å [CaO₃S₃ octahedron, angles 77 to 111°; 1 more S at 3.55 Å]. Zn has 1 O at 1.91 Å and 3 S at 2.36 Å [ZnOS₃ tetrahedron, angles 105 to 114°]. O has 1 Zn at 1.91 Å and 3 Ca at 2.27 Å. S has 3 Zn at 2.36 Å and 3 Ca at 3.02 Å. The shortest Ca–Zn distance is 3.38 Å, Ca–Ca 3.74 Å and Zn–Zn 3.74 Å.", "Formation energy: −2.017 eV per atom, from fcc Ca (space group Fm-3m), hcp Zn (space group P6_3/mmc), O₂ molecules and orthorhombic S₈ (space group Fddd).", "Magnetism: no moments survive from a start with parallel spins.", "Band gap (vdW-DF3-opt2): 2.73 eV, direct, at Γ."]}, "run_times": {"this_calculation": ["VASP, vdW-DF3-opt2 single point, 2 runs (8 atoms): 30 s (50 k-points, spin-polarised, light settings) and 37 s (192 k-points) on 16 vCPUs (AMD EPYC).", "The learned potential PET-OMat, finite-difference Hessian to precondition DFT's relaxation (8 atoms): 7 s on 4 vCPUs (Intel Xeon).", "VASP, vdW-DF3-opt2 relaxation (8 atoms, 50 k-points, 3 steps): 89 s on 16 vCPUs (AMD EPYC).", "VASP, vdW-DF3-opt2 single point with band energies (8 atoms, 72 k-points, bands at 66 k-points): 49 s on 16 vCPUs (AMD EPYC).", "Together these used 55 vCPU-minutes."]}}